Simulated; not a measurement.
{"formula": "CaSiN2", "space_group": "Pbca", "property": "spin–orbit splittings at the band edges", "method": {"name": "r²SCAN with spin–orbit coupling", "program": "dft", "known_error": "In our tests on 11 semiconductors with no atom heavier than tellurium, r²SCAN's split-off energies were typically 5% under the measured ones (in Carrier and Wei, arXiv:cond-mat/0403409), while its gaps are usually too narrow, and its spin splittings have had only one test against measurement (Sakano et al., arXiv:1205.3005)."}, "notes": ["The bands, and so the gap, were made self-consistent with spin–orbit coupling, with no atom moved.", "The crystal has an inversion, which with time reversal keeps every level twofold, so no band's spins are split.", "Coordinates of k are in the reciprocal axes of the conventional cell.", "The remaining notes are on the crystal's structure and ground state.", "A real form can lie above another if it is made at high pressure or temperature. DFT can also misrank two forms, as r²SCAN puts rutile above anatase, and hcp Co above bcc.", "The gap in r²SCAN is typically 20 to 30% too narrow, by our tests."], "values": {"r²SCAN_gap_without_the_coupling_eV": 4.01, "r²SCAN_gap_with_the_coupling_eV": 4.01, "valence_top_at": "Γ", "conduction_bottom_at": "near k = (0, 0.17, 0)", "valence_spin_splitting_meV": 0, "valence_spin_splitting_coefficient_α_eV_Å": 0, "conduction_spin_splitting_meV": 0, "conduction_spin_splitting_coefficient_α_eV_Å": 0}, "measured": ["Measured: optical gap 4.5 eV (at an unstated temperature, by diffuse reflectance).", "Measured: optical gap 4.16 eV (orthorhombic, approximate value, diffuse reflection spectrum)."], "structure": {"cell": {"a": 5.121, "b": 10.196, "c": 14.788}, "sites": [["Ca", "8c", 0.1521, 0.2257, 0.1875], ["Ca", "8c", 0.241, 0.509, 0.5651], ["Si", "8c", 0.1837, 0.23, 0.4373], ["Si", "8c", 0.2272, 0.5163, 0.812], ["N", "8c", 0.0949, 0.5232, 0.2156], ["N", "8c", 0.1486, 0.7231, 0.0354], ["N", "8c", 0.1953, 0.5732, 0.4091], ["N", "8c", 0.2234, 0.1799, 0.8382]], "relaxed_in": "r²SCAN", "starting_structure": "a measured one from the Crystallography Open Database"}, "ground_state": {"method": "r²SCAN", "program": "dft", "energy_above_hull_meV_per_atom": 14, "magnetic_order": "none"}, "notes_on_the_results": {"notes": ["Without the coupling, neither edge is a threefold level that lies clear of the other bands, so no split-off energy is given.", "The remaining notes are on the crystal's structure and ground state.", "The crystal lies 14 meV per atom above another structure of this formula, one from our own calculations in space group P2_12_12_1."]}, "run_times": {"this_property": ["r²SCAN+SOC single point with band energies (64 atoms, 16 k-points, with a search for the band edges over many further k-points): 88 s on 16 vCPUs (AMD EPYC)."]}}